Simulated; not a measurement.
{"formula": "AsSeI", "space_group": "P2_1/c", "property": "Bader charges", "method": {"name": "r²SCAN+rVV10, with Bader's analysis of the density", "program": "our DFT code", "known_error": "In our tests on over 100 crystals, our DFT code's and VASP's mean charges of an element differed by 0.01 e in the median, and by about 0.3 e at most, in perchlorates, where our DFT code's match a calculation with all the electrons."}, "notes": ["A Bader charge is not an oxidation state: in a salt it's usually smaller, and in an alloy it also counts how the atoms share the space.", "Our own script averages the atoms' charges, and gives any maximum of the density on a bond between two like atoms of a non-metal or metalloid to those atoms.", "The values leave out spin–orbit coupling.", "The remaining notes are on the crystal's structure and ground state.", "The gap in r²SCAN+rVV10 is typically 20 to 30% too narrow, by our tests."], "values": {"mean_charges_e": {"As": 0.59, "Se": -0.33, "I": -0.27}, "mean_basin_volumes_Å3": {"As": 20.4, "Se": 28.9, "I": 40.8}}, "structure": {"cell": {"a": 8.898, "b": 4.096, "c": 12.991, "beta": 130.44}, "sites": [["As", "4e", 0.2206, 0.1267, 0.3615], ["Se", "4e", 0.0882, 0.5453, 0.1852], ["I", "4e", 0.3588, -0.003, 0.0809]], "relaxed_in": "r²SCAN+rVV10", "starting_structure": "a measured one from the Crystallography Open Database"}, "ground_state": {"method": "r²SCAN+rVV10", "program": "our DFT code", "energy_above_hull_meV_per_atom": 0, "magnetic_order": "none"}, "run_times": {"this_property": ["Our DFT code, r²SCAN+rVV10 single point with Bader charges (12 atoms, 108 k-points): 17 s on 16 vCPUs (AMD EPYC)."]}}